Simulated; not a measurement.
{"formula": "Ca2Pt3O8", "space_group": "R-3m", "property": "quasiparticle band gap", "method": {"name": "G₀W₀ from r²SCAN, without phonons or spin–orbit coupling, but for the values that name the coupling", "program": "dft", "known_error": "In our tests on nine compounds of Fe, Co, Ni, Ru or Pt without moments, whose gaps are under 3 eV, G₀W₀ from r²SCAN missed the measured gap by 0.25 eV on average, and was usually too wide."}, "notes": ["For the gap with spin–orbit coupling, each band edge is moved as the coupling moves it in r²SCAN.", "Excitons absorb light below this gap: by some tens of meV in a covalent semiconductor, by up to several tenths of an eV in an oxide, and by 1 to 4 eV where molecular ions or separate groups, such as NO₂⁻ or VO₄³⁻, hold them.", "The DFT code gives the quasiparticle levels, and our own scripts extrapolate them in plane waves and k-points and interpolate them onto a denser mesh of k-points.", "Coordinates of k are in the reciprocal axes of the conventional cell."], "caution": "Some of these results are doubtful; see the notes after them.", "structure": {"cell": {"a": 6.223, "c": 15.366}, "sites": [["Ca", "6c", 0, 0, 0.3548], ["Pt", "9d", 0.5, 0, 0.5], ["O", "6c", 0, 0, 0.1045], ["O", "18h", 0.149, 0.851, 0.2377]], "relaxed_in": "r²SCAN", "starting_structure": "a measured one from the Crystallography Open Database"}, "values": {"band_gap_eV": 3.07, "gap_type": "indirect", "valence_top_at": "Γ", "conduction_bottom_at": "near k = (0, 0.38, 0.11)", "least_direct_gap_eV": 3.2, "least_direct_gap_at": "near k = (0, 0.37, 0.08)", "numerical_error_eV": 0.07, "quasiparticle_weight_at_valence_top": 0.75, "quasiparticle_weight_at_conduction_bottom": 0.77, "gap_between_the_same_states_in_r²SCAN_eV": 1.44, "gap_between_the_same_states_with_bare_exchange_eV": 11.4, "band_gap_with_spin_orbit_eV": 3.12, "least_direct_gap_with_spin_orbit_eV": 3.25}, "ground_state": {"method": "r²SCAN", "program": "dft", "energy_above_hull_meV_per_atom": 0, "band_gap_eV": 1.44, "band_gap_with_spin_orbit_eV": 1.5, "magnetic_order": "none"}, "notes_on_the_results": {"notes": ["On 64 k-points, with the screening and the empty bands cut off at 100 eV, G₀W₀'s gap is an unconverged 2.87 eV. Extrapolating the mesh, from 27 and 64 points, changes that by −0.01 eV. Extrapolating the basis, by runs with harder PAW files and cutoffs of up to 260 eV on a coarser mesh, and by a remainder that is fitted to higher cutoffs in small cells, changes it by +0.21 eV. An edge lies between the mesh's points, where the correction is interpolated. The numerical error is about ±0.07 eV, mostly from the basis.", "G₀W₀ more than doubles r²SCAN's gap, so it depends more than usual on that start. In our tests on 14 such crystals, a start from HSE06 gave 0.1 to 1.3 eV more, with a median of 0.45.", "The remaining notes are on the crystal's structure and ground state.", "Learned potentials relaxed some other structures of this formula and put them higher, and DFT didn't calculate them, so one may still be lower."]}, "run_times": {"this_property": ["G₀W₀@r²SCAN quasiparticle energies with their ground state, 5 runs (13 atoms): from 8 s (4 k-points, 451 bands, 100 eV screening cutoff) to 36 s (4 k-points, 1,696 bands, 260 eV screening cutoff) on 4 vCPUs (AMD EPYC), summing to 88 s.", "G₀W₀@r²SCAN quasiparticle energies with their ground state (13 atoms, 4×4×4 k-mesh, 451 bands, 100 eV screening cutoff): 13 s on 16 vCPUs (AMD EPYC).", "r²SCAN single point with band energies, 2 runs (13 atoms, 4×4×4 k-mesh): 6 s (bands at 3 k-points) and 8 s (bands at 14 k-points) on 4 vCPUs (AMD EPYC).", "r²SCAN+SOC single point with band energies (13 atoms, 4×4×4 k-mesh, with a search for the band edges over many further k-points): 9 s on 16 vCPUs (AMD EPYC).", "Together these used 13 vCPU-minutes."]}}